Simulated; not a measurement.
{"formula": "Y2PdPt", "space_group": "Pmn2_1", "property": "electric field gradients and quadrupole couplings", "method": {"name": "r²SCAN", "program": "our DFT code", "known_error": "These runs use's own PAW data, which differ from the ground state's."}, "notes": ["The gradients are for atoms at rest. Vzz is the tensor's principal value of largest size. A coupling is the size of eQVzz/h, for the isotope's tabulated quadrupole moment Q (Stone, IAEA, INDC(NDS)-0833, 2021). A site's number counts its element's sites in the structure's order.", "Spin–orbit coupling is left out, which can move the gradients at and beside Pt. In our tests it moved some heavy elements' by next to nothing, and Bi's in Bi₂Se₃ by over half.", "We haven't compared a gradient at Pt with measurement, so the known error doesn't cover it."], "caution": "Some of these results are doubtful; see the notes after them.", "values": {"sites": {"Y1": {"Vzz_1e21_V_per_m2": 3.03, "asymmetry": 0.96}, "Y2": {"Vzz_1e21_V_per_m2": 5.49, "asymmetry": 0.7}, "Pd": {"Vzz_1e21_V_per_m2": -7.43, "asymmetry": 0.29, "isotope": "105Pd", "quadrupole_coupling_size_MHz": 119, "highest_NQR_line_MHz": 35.0}, "Pt": {"Vzz_1e21_V_per_m2": -16.7, "asymmetry": 0.84, "Vzz_axis": "along a"}}}, "structure": {"cell": {"a": 4.538, "b": 7.035, "c": 5.544}, "sites": [["Y", "2a", 0, 0.0631, 0], ["Y", "2a", 0, 0.5694, 0.2161], ["Pd", "2a", 0, 0.7067, 0.7046], ["Pt", "2a", 0, 0.2102, 0.5101]], "relaxed_in": "r²SCAN", "starting_structure": "a calculated one from the Open Quantum Materials Database"}, "ground_state": {"method": "r²SCAN", "program": "our DFT code", "energy_above_hull_meV_per_atom": 0, "magnetic_order": "none"}, "notes_on_the_results": {"notes": ["By Löwdin's projections in our DFT code, Pt's d orbitals hold 9.06 electrons, and dxy + dx²−y² − (dxz + dyz)/2 − dz² is +0.02, with z along the axis of Vzz. These counts move charge from anions to cations, so they compare only between sites with like neighbours, and to about 0.03 electron. A positive imbalance makes Vzz more positive, but uneven p orbitals, which aren't counted, often outweigh it.", "The gradient at Pd and Pt is what is left of large parts that cancel. In our repeats of gradients over 0.3 × 10²¹ V/m² that passed our other checks, our DFT code's and VASP's sizes differed by over a quarter at 3 of 36 sites of Pd.", "At Y1, Y2 and Pd, a coarser mesh of k-points may change the gradient by up to a quarter, or by 0.04 × 10²¹ V/m² where it is small.", "Where the asymmetry is near 1, Vzz's sign and axis say little."]}, "run_times": {"this_property": ["Our DFT code, r²SCAN single point with electric field gradients (8 atoms, 2,268 k-points): 3.8 min on 4 vCPUs (Intel Xeon).", "Our DFT code, r²SCAN single point with electric field gradients on a coarser k-mesh as a check (8 atoms, 1,078 k-points): 2.2 min on 4 vCPUs (Intel Xeon).", "Our DFT code, r²SCAN single point (8 atoms, 480 k-points): 52 s on 4 vCPUs (AMD EPYC).", "Together these used 28 vCPU-minutes."]}}